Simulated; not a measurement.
{"formula": "EuPaAs2", "space_group": "R-3m", "property": "orbital make-up of the electronic states", "method": {"name": "r²SCAN+rVV10, with Löwdin's projections of the states", "program": "our DFT code", "known_error": "In our tests on 61 crystals, our DFT code and VASP agreed within 0.05 eV on a centre and 1 point on a share nine times in ten, but another choice of orbitals often changes a share by 10 to 60% of itself, and typically moves a centre by 0.1 eV, or by 0.3 for an early metal's d and 0.7 for a metal's p."}, "notes": ["Our DFT code projects the states on free atoms' orbitals, made orthogonal by Löwdin's method, and our own script averages over energy, so counts and shares are approximate.", "A shell's centre is the mean energy of the middle 80% of its filled states, over all its element's atoms, and its marks are the means around their 10% and 90% points. Its count includes its share of the bonds, so a formally empty shell has one too.", "Energies are from the Fermi level, and states are counted down to −12 eV, or −17 for Eu 5d, Pa 6d, As 4s and As 4p. A shell may have gaps between its marks, so its centre is a mean and needn't be a level. Weight in a distant band can pull a mark far out, and the centre too.", "In reality the 5f states of Pa are much changed by spin–orbit coupling and by correlation, which are left out, so their figures are only a rough guide.", "Densities of states are of both spins, and are converged to about 5%, except beside narrow peaks and in dips. Those at the Fermi level are averaged over about 0.1 eV, so beside a steep edge they take in its tail.", "The rest of the states lies in shells that aren't named, such as most elements' outer s, or in no orbital, as between the atoms. Most metals' empty p shells aren't projected on, so their neighbours' counts and shares take in part of that weight.", "The d shells of Eu and Pa are wide enough to take in part of the neighbours' states, so their weight in the filled states and at the Fermi level can be too high.", "These states are calculated without spin–orbit coupling, which would split Eu 4f.", "The remaining notes are on the crystal's structure and ground state.", "Few compounds of Pa have been made, so a missing competing phase is likelier than usual.", "r²SCAN can make the volume of a compound of divalent Eu 5% too small.", "A partly filled 5f shell has several states in r²SCAN, and a calculation can end in one that is up to 0.1 eV per atom above the lowest, with another gap and another ranking of the magnetic orders. In our tests, r²SCAN's volumes for metals with moments on uranium, plutonium or americium ran from 6% too small to 15% too large.", "The ground state's moments on protactinium are the spins alone, without the orbital moments that spin–orbit coupling brings. The real moments on protactinium, and their order, may be quite different, and in many such metals they vanish.", "r²SCAN+rVV10 can give a metal moments that are too large, or that the real one lacks, and can choose the wrong order."], "caution": "The crystal's structure or ground state is in some doubt; see the notes after the results.", "structure": {"cell": {"a": 4.178, "c": 20.694}, "sites": [["Eu", "3a", 0, 0, 0], ["Pa", "3b", 0, 0, 0.5], ["As", "6c", 0, 0, 0.2441]], "relaxed_in": "r²SCAN+rVV10", "starting_structure": "a calculated one from the Alexandria database"}, "values": {"filled_shells": {"Eu 5d": {"electrons_per_atom": 1.6, "centre_eV": null, "lower_mark_eV": null, "upper_mark_eV": -0.8}, "Eu 4f": {"electrons_per_atom": 6.8, "centre_eV": -0.32, "lower_mark_eV": -0.4, "upper_mark_eV": -0.2}, "Pa 6d": {"electrons_per_atom": 2.8, "centre_eV": null, "lower_mark_eV": null, "upper_mark_eV": -1.1}, "Pa 5f": {"electrons_per_atom": 1.6, "centre_eV": -1.29, "lower_mark_eV": -3.3, "upper_mark_eV": -0.1}, "As 4s": {"electrons_per_atom": 1.4, "centre_eV": -10.65, "lower_mark_eV": -11.1, "upper_mark_eV": -9.8}, "As 4p": {"electrons_per_atom": 3.5, "centre_eV": -2.71, "lower_mark_eV": -4.0, "upper_mark_eV": -1.8}}, "states_at_the_fermi_level_per_eV_per_atom": 0.93, "mean_states_per_eV_per_atom_in_ranges_from_the_fermi_level": {"−1.5 to 0 eV": 1.33, "−0.3 to 0 eV": 2.82, "0 to 0.3 eV": 1.08, "0 to 1.5 eV": 2.17}, "shares_at_the_fermi_level_percent": {"Pa 5f": 64, "Eu 4f": 16, "Pa 6d": 9, "Eu 5d": 9, "As 4p": 2, "the rest": 1}, "states_at_the_fermi_level_per_eV_per_atom_of_its_element": {"Eu 5d": 0.32, "Eu 4f": 0.58, "Pa 6d": 0.32, "Pa 5f": 2.36, "As 4s": 0.002, "As 4p": 0.044}}, "ground_state": {"method": "r²SCAN+rVV10", "program": "our DFT code", "energy_above_hull_meV_per_atom": 3, "magnetic_order": "antiferromagnetic", "kind_of_order_is_decided_in_this_method": false}, "notes_on_the_results": {"notes": ["Part of Eu 5d lies far down, among the s bands, which pull its lower mark down to −10.6 eV, and can pull its centre too, which comes out at −3.34 eV, so neither is given as a value.", "Part of Pa 6d lies far down, among the s bands, which pull its lower mark down to −10.1 eV, and can pull its centre too, which comes out at −3.55 eV, so neither is given as a value.", "Within 1.5 eV of the Fermi level the density of states, per eV and atom and averaged over about 0.1 eV, is highest (6.89) at −0.35 eV. It stays above half of that from −0.42 to −0.18 eV. Unaveraged, it is under 0.002, as in a gap or a very light band, from about −1.48 to −0.88 eV.", "The remaining notes are on the crystal's structure and ground state.", "The magnetic order is undecided, since the lowest states are too close to rank with confidence.", "r²SCAN puts europium's filled 4f states too high, which often closes a gap. In that functional the crystal's electrons nearly fill whole bands, so the real one may well be a semiconductor. DFT can miss strong correlation in the 5f bands of protactinium, so the real states at the Fermi level may be quite different.", "Spin–orbit coupling takes the ground state's density of states at the Fermi level from 0.93 to 1.26 per eV per atom. So large a change may come from a sharp peak, and is then unreliable."]}, "run_times": {"this_property": ["Our DFT code, r²SCAN+rVV10 single point with density of states (8 atoms, 10×10×10 k-mesh, 18×18×18 k-mesh for the density of states, spin-polarised): 4.7 min on 16 vCPUs (Intel Xeon)."]}}